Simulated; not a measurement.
{"formula": "Mg2CdZnO4", "space_group": "I-42m", "property": "point defect", "of": {"defect": "N on O's site"}, "method": {"name": "r²SCAN supercell at one k-point, searched from several starting structures in PBEsol, corrected for its size, and set against HSE06's band edges", "program": "VASP 6.6.1, with our DFT code for the band edges and the permittivity, and pydefect 0.10.1 for the correction", "known_error": "Twenty-four acceptors' levels were 0.26 eV from measured ones on average, and mostly too deep; formation energies were 0.5 eV off for Schottky and Frenkel pairs, nearly all in halides, and a like calculation of neutral oxygen vacancies was 0.8 eV off."}, "notes": ["Charges from +1 to −1 were calculated, in a supercell of 80 atoms whose images lie 10.4 Å apart. There, at one mean-value k-point, away from Γ, VASP relaxed nine defect structures with PBEsol, and then, with r²SCAN, the best at each charge that the defect held. A relaxation stops, often at its first step in the second functional, once it is predicted to gain under 4 meV more in the first or 8 meV in the second, and that gain is counted. One that runs out of steps may have up to 50 meV left. The size correction (after Kumagai and Oba) uses a static permittivity of 7.2 to 7.5 by axis.", "Each charge's spin was chosen at a k-point that splits degenerate levels, and in PBEsol unless another came close there, so a higher one may be the true one. Only the nearest neighbours are listed, so longer bonds may be left out. HSE06 often makes so wide a gap too narrow, by a few tenths of an eV or, in the widest, by over 2 eV, so levels may lie further from one edge or both than is given, and one just inside the true gap may be missed. The edges' error also passes into the formation energies of charged states, and of those with a shallow or localised carrier.", "The remaining notes are on the crystal's structure and ground state.", "The gap of an oxide of Zn, Cd, In or tetravalent Sn in r²SCAN is often half the real one."], "caution": "Some of these results are doubtful; see the notes after them.", "values": {"host_band_gap_eV": 2.99, "stable_charges": [1, 0, -1], "transition_levels": [{"charges": "+1/0", "above_valence_band_eV": 0.91, "below_conduction_band_eV": 2.08}, {"charges": "0/-1", "above_valence_band_eV": 2.2, "below_conduction_band_eV": 0.79}], "formation_energy_with_fermi_level_at_valence_band_top_eV": {"+1": 2.78, "0": 3.69, "-1": 5.89}, "formation_energy_with_fermi_level_in_mid_gap_eV": 3.69, "growth_for_these_energies": {"favours_the_defect": "most", "chemical_potentials_from_elements_at_0_K_eV": {"N": -1.03, "O": -2.51}, "in_equilibrium_with": ["the phases into which the crystal would decompose, in its place", "elemental Cd", "N₂ gas at 1000 K and 1 bar", "solid CdO from the Materials Project"]}, "unpaired_electrons": {"+1": 2, "0": 1, "-1": 0}, "capture_of_a_carrier": {"charge_before": -1, "captures": "hole", "zero_phonon_line_eV": 2.2, "relaxation_energy_eV": 0.58, "mean_phonon_energy_meV": 54, "huang_rhys_factor": 10.8, "classical_barrier_to_nonradiative_capture_eV": 1.12, "emission_peak_if_radiative_eV": 1.62, "emission_width_at_300_K_eV": 0.47}}, "structure": {"cell": {"a": 4.707, "c": 9.241}, "sites": [["Mg", "4d", 0, 0.5, 0.25], ["Cd", "2a", 0, 0, 0], ["Zn", "2b", 0, 0, 0.5], ["O", "8i", 0.2304, 0.2304, 0.3649]], "relaxed_in": "r²SCAN", "starting_structure": "a calculated one from the Alexandria database"}, "ground_state": {"method": "r²SCAN", "program": "our DFT code", "energy_above_hull_meV_per_atom": 99, "magnetic_order": "none"}, "notes_on_the_results": {"notes": ["Aligned by the mean electrostatic potential, HSE06's valence-band top lies 0.83 eV below r²SCAN's, and its conduction-band bottom 0.26 eV above r²SCAN's, whose gap is 1.90 eV with the supercell's settings. Unless it is said below, a deep level stays put while those edges move, so its depth changes by that edge's shift.", "At a charge of −1, it has 1 Zn at 1.90 Å, 2 Mg at 1.99 Å and 1 Cd at 2.12 Å, where O had 2 Mg at 1.98 Å, 1 Zn at 1.98 Å and 1 Cd at 2.19 Å. At a charge of 0, with one unpaired electron and 60% of the atoms' spin on one N, it has 1 Zn at 1.96 Å, 2 Mg at 2.04 Å and 1 Cd at 2.24 Å, where O had 2 Mg at 1.98 Å, 1 Zn at 1.98 Å and 1 Cd at 2.19 Å. At a charge of +1, with two unpaired electrons and 56% of the atoms' spin on one N, it has 1 Zn at 1.96 Å, 2 Mg at 2.10 to 2.19 Å and 1 Cd at 2.28 Å, where O had 2 Mg at 1.98 Å, 1 Zn at 1.98 Å and 1 Cd at 2.19 Å.", "These energies put the crystal 99 meV per atom above its competing phases of other formulas, so it is taken as level with them, which narrows the chemical potentials' range or fixes them.", "At a charge of −1 the defect can capture a hole from the valence-band top, which frees 2.20 eV. The atoms then move, by 2.0 amu^½ Å in mass-weighted distance, and give 0.58 eV to phonons, so the emission peaks at 1.62 eV. Of that relaxation, 0.25 eV is the correction for the cell's size, mostly for the ions' polarisation beyond it. The motion and its forces are only those within the cell. By the forces that set off that motion, the phonons' mean energy is 54 meV, and so the Huang–Rhys factor is 11. That makes the band 0.42 eV wide at half its height in the cold, and 0.47 eV at 300 K. The two states' parabolas cross 1.1 eV up, which is the classical barrier to capture without light. Any error in HSE06's gap passes into these energies. Stiff modes rule the phonons' mean energy, so the Huang–Rhys factor is a lower bound. In our tests in GaN, this method's emission peaks were 0.15 to 0.9 eV too low.", "N₂ and O₂ are taken as no richer than at 1000 K and 1 bar, and all else is at 0 K. No growth is in equilibrium with so unstable a crystal. Its own atoms' chemical potentials are on average 0.10 eV higher than those that are used, and one element's may be many times that, which would shift the formation energies, but not the levels."]}, "run_times": {"this_property": ["Our DFT code, r²SCAN single point (8 atoms, 5×5×5 k-mesh): 4 s on 4 vCPUs (AMD EPYC 9R45).", "Our DFT code, HSE06 single point with band energies (8 atoms, 5×5×5 k-mesh, bands at 1 k-point): 26 s on 16 vCPUs (Intel Xeon).", "Our DFT code, r²SCAN single point with band energies (8 atoms, 6×6×6 k-mesh, bands at 4 k-points): 7 s on 4 vCPUs (Intel Xeon).", "Our DFT code, r²SCAN DFPT Γ-point phonons, permittivity and Born charges with their ground state (8 atoms, 128 k-points, further k-points of its own for the field's response): 39 s on 4 vCPUs (AMD EPYC).", "pydefect, finite-size charge corrections, 10 runs: 2 to 3 s each on 4 vCPUs (AMD EPYC), summing to 25 s.", "Its runs, timed or not, include those on the perfect crystal, and any on an element, but not those behind its hull of competing phases."]}}